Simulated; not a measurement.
{"formula": "Na3Bi2PuS6", "space_group": "C2/m", "property": "magnetic ground state among collinear orders", "method": {"name": "r²SCAN", "program": "dft", "known_error": "On compounds of Ce, Yb and the actinides in our tests, it told rightly whether a magnet has a net moment or is an antiferromagnet in 29 of 41, and gave moments to 30 of 43 that have no magnetic order."}, "notes": ["The moments are spins alone, and a site's is that within a sphere whose radius is about 0.4 of its atom's shortest bond.", "The values with spin–orbit coupling rest on a further run, with no atom moved and the spins started along c. All the others leave it out. A small change in an actinide's spin doesn't show that the coupling matters little.", "A partly filled 5f shell has several states in r²SCAN, and a calculation can end in one that is up to 0.1 eV per atom above the lowest, with another gap and another ranking of the magnetic orders.", "The moments on plutonium are the spins alone, without the orbital moment, which opposes the spin and is usually as large or larger. The real moments on plutonium, and their order, may be quite different, or they may vanish. With five 5f electrons plutonium's real moment is about 1 μB at most, and with six it is zero, so a larger spin here doesn't mean a larger real moment.", "r²SCAN puts the filled 5f levels of plutonium too high and the empty ones too low, so the real gap may be much wider than r²SCAN's.", "The ground state's two gaps alone don't show whether spin–orbit coupling has inverted the bands.", "With spin–orbit coupling a gap in r²SCAN is usually too narrow, unless the bands are inverted, so it needn't be nearer the real one than the gap without."], "caution": "Some of these results are doubtful; see the notes after them.", "values": {"magnetic_order": "antiferromagnetic", "kind_of_order_is_decided_in_this_method": true, "net_moment_μB_per_formula_unit": 0.0, "site_moments_μB": {"Pu": [4.74, -4.74]}, "with_spin_orbit": {"sizes_of_spin_moments_μB": {"Pu": 4.56}}, "without_it_on_the_same_k_points": {"sizes_of_spin_moments_μB": {"Pu": 4.74}}}, "structure": {"cell": {"a": 7.043, "b": 12.207, "c": 7.081, "beta": 109.34}, "sites": [["Na", "2a", 0, 0, 0], ["Na", "4g", 0, 0.3297, 0], ["Bi", "4h", 0, 0.1661, 0.5], ["Pu", "2d", 0, 0.5, 0.5], ["S", "4i", 0.2473, 0, 0.7358], ["S", "8j", 0.2447, 0.3341, 0.7364]], "relaxed_in": "r²SCAN", "starting_structure": "a calculated one from the Alexandria database"}, "ground_state": {"method": "r²SCAN", "program": "dft", "energy_above_hull_meV_per_atom": 0}, "notes_on_the_results": {"notes": ["By their coarse meshes of k-points, the list's energies can be several meV off.", "Spins are opposed in 2/3 of the Pu–Pu pairs at 7.05 Å and in none at 7.08 Å. The spins form alternating (110) layers, 5.8 Å apart. With its spins parallel, the net moment is 5.00 μB per formula unit, which counts the spin outside the spheres too.", "This is the lowest state found from six collinear starts. The list's distances and energies, per Pu, are from rougher runs with fewer k-points, on the structure relaxed from parallel spins. With the two compared states relaxed and with the full k-points, this state lies 17.4 meV per Pu below parallel spins. The list leaves out further states, from 0.0 up."]}}